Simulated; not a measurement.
{"formula": "K3Cu(CN)4", "space_group": "R3c", "property": "effective masses", "method": {"name": "r²SCAN without spin–orbit coupling or phonons, as the bare bands' conductivity masses, averaged over each edge's carriers at 300 K", "program": "The DFT code and BoltzTraP2 26.3.1"}, "notes": ["A carrier's mass is the harmonic mean over directions.", "The distance to the next band is the least at one k-point, among the states within 0.1 eV of the edge.", "A density-of-states mass gives the effective density of states at 300 K, and can lie under the conductivity mass where a band isn't parabolic.", "Values are capped at 50 mₑ. A heavier mass is only rough, and the interpolation's noise can make it far too light.", "Coordinates of k are in the reciprocal axes of the conventional cell.", "The remaining notes are on the crystal's structure and ground state.", "The gap in r²SCAN is typically 20 to 30% too narrow, by our tests."], "caution": "Some of these results are doubtful; see the notes after them.", "values": {"electron_mass_mₑ": 4.1, "electron_masses_by_direction_mₑ": {"in the ab plane": 3.8, "along c": 5.1}, "electron_density_of_states_mass_mₑ": 3.7, "effective_density_of_conduction_states_at_300_K_per_cm3": 1.8e+20, "conduction_bottom_at": "Γ", "distance_to_the_next_conduction_band_eV": 0.13, "hole_mass_mₑ": "over 50", "hole_masses_by_direction_mₑ": {"in the ab plane": "over 50", "along c": "over 50"}, "hole_density_of_states_mass_mₑ": 37, "effective_density_of_valence_states_at_300_K_per_cm3": 5.7e+21, "valence_top_at": "zone-boundary point k = (0, 0.5, 1)", "distance_to_the_next_valence_band_eV": 0.0}, "structure": {"cell": {"a": 9.64, "c": 17.042}, "sites": [["K", "18b", 0.044, 0.4275, 0], ["Cu", "6a", 0, 0, 0.0567], ["C", "6a", 0, 0, 0.1712], ["C", "18b", 0.0171, 0.1971, 0.5198], ["N", "6a", 0, 0, 0.2399], ["N", "18b", 0.0107, 0.3803, 0.1684]], "relaxed_in": "r²SCAN", "starting_structure": "a calculated one from the Materials Project"}, "ground_state": {"method": "r²SCAN", "program": "dft", "energy_above_hull_meV_per_atom": 44, "magnetic_order": "none"}, "notes_on_the_results": {"notes": ["The valence band comes within 0.02 eV of its top at Γ too.", "Holes, whose edge lies at the zone-boundary point k = (0, 0.5, 1): 63 mₑ in the ab plane and 77 along c, with a harmonic mean of 67. Their band comes within 0.02 eV of that edge at Γ, where the gap counts as direct. Their density-of-states mass, with all bands and valleys, is 37.4 mₑ. At the edge's own wavevector, the next band lies 0.03 eV lower. Among the states within 0.1 eV of the edge, that vertical distance falls to zero."], "on_the_method": {"known_error": "We have no test on bands as narrow as its electrons' and holes', whose masses depend strongly on the functional, and whose real carriers often hop as small polarons."}}, "run_times": {"this_property": ["r²SCAN single point with band energies, 5 runs (24 atoms, 3×3×3 k-mesh): from 8 s (bands at 22 k-points) to 73 s (bands at 320 k-points) on 16 vCPUs (AMD EPYC), summing to 3.0 min.", "r²SCAN single point with band energies (24 atoms, 3×3×3 k-mesh, bands at 1 k-point): 15 s on 4 vCPUs (AMD EPYC).", "BoltzTraP2, band interpolation and Boltzmann transport (24 atoms, 12 bands, 134 irreducible k-points): 5 s on 4 vCPUs (AMD EPYC).", "Together these used 50 vCPU-minutes."]}}